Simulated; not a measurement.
{"formula": "Cs2Ca2Be3F12", "space_group": "P2_13", "property": "relaxed structure and formation energy", "method": {"name": "r²SCAN", "program": "dft", "known_error": "On oxides and halides in our tests, it missed measured formation enthalpies by 0.07 eV per atom and volumes by 1% on average. Its competing phases and elements may have used any of our builds. Put on one zero, their energies agreed within 0.13 meV per atom in nine of ten, but about one magnetic run in fifty ended in another state."}, "notes": ["The hull is built from a list of measured and predicted phases of these elements, in the same method. Most of those were relaxed by a learned potential and then loosely by DFT, which in a few left the potential's cell as it was.", "A label such as Cs1 counts that element's sites, in the structure's order.", "The formation energy is relative to bcc Cs, fcc Ca, hcp Be and F₂ molecules.", "Our list of phases has no other structure of this formula, so none was compared.", "The gap of a halide in r²SCAN is typically 25 to 35% too narrow, by our tests."], "values": {"formation_energy_eV_per_atom": -3.688, "energy_above_hull_meV_per_atom": 0, "cohesive_energy_eV_per_atom": 5.13, "band_gap_eV": 8.09, "gap_is_direct": true, "least_direct_gap_eV": 8.09, "density_g_per_cm3": 3.31, "volume_Å3_per_atom": 15.87, "magnetic_order": "none", "dimensions_of_bonding": 3, "is_polar": false, "nearest_neighbours_Å": {"Be–F": 1.54, "Ca–F": 2.23, "Cs–F": 3.1}, "neighbours": {"Cs1": "15 F at 3.12 to 3.53 Å and 3 Be at 3.54 Å", "Cs2": "9 F (3 at 3.10, 3 at 3.19 and 3 at 3.30 Å) [6 more F at 3.77 to 3.81 Å]", "Ca1 and Ca2": "6 F at 2.23 to 2.26 Å [CaF₆ octahedron, angles 82 to 96°]", "Be": "4 F (1 at 1.54, 2 at 1.55 and 1 at 1.56 Å) [BeF₄ tetrahedron]", "F1": "1 Be at 1.54 Å, 1 Ca at 2.23 Å and 1 Cs at 3.12 Å", "F2": "1 Be at 1.55 Å, 1 Ca at 2.25 Å and 2 Cs at 3.18 and 3.19 Å", "F3": "1 Be at 1.56 Å, 1 Ca at 2.26 Å and 3 Cs (1 at 3.30, 1 at 3.31 and 1 at 3.48 Å)", "F4": "1 Be at 1.55 Å, 1 Ca at 2.25 Å and 2 Cs at 3.10 and 3.53 Å"}, "shortest_distances_of_other_pairs_Å": {"Ca–Be": 3.44}, "lowest_mixture_of_other_formulas": [{"formula": "CaBeF4", "space_group": "I4_1/amd", "share_of_atoms": 0.632, "formation_energy_eV_per_atom": -3.906, "structure_is_from": "OQMD"}, {"formula": "Cs2BeF4", "space_group": "Pnma", "share_of_atoms": 0.368, "formation_energy_eV_per_atom": -3.312, "structure_is_from": "the Materials Project"}], "energy_above_that_mixture_meV_per_atom": -1}, "measured": ["Measured at an unlisted temperature: a = 10.672 Å (Materials Research Bulletin 4, 601, 1969; COD 1528266). The relaxed volume is 0.8% smaller. In the measured cell, the relaxed fractional coordinates put every atom within 0.23 Å of its measured place.", "Measured: volume 15.99 Å³/atom (diffraction)."], "structure": {"cell": {"a": 10.644}, "sites": [["Cs", "4a", 0.0633, 0.0633, 0.0633], ["Cs", "4a", 0.2944, 0.2944, 0.2944], ["Ca", "4a", 0.5808, 0.5808, 0.5808], ["Ca", "4a", 0.8424, 0.8424, 0.8424], ["Be", "12b", 0.0311, 0.7382, 0.1247], ["F", "12b", 0.0032, 0.1004, 0.3475], ["F", "12b", 0.022, 0.9429, 0.7926], ["F", "12b", 0.012, 0.8175, 0.246], ["F", "12b", 0.0801, 0.169, 0.7496]], "relaxed_in": "r²SCAN", "before_relaxation": {"source": "a measured one from the Crystallography Open Database", "space_group": "P2_13", "cell": {"a": 10.672}, "sites": [["Cs", "4a", 0.066, 0.066, 0.066], ["Cs", "4a", 0.297, 0.297, 0.297], ["Ca", "4a", 0.579, 0.579, 0.579], ["Ca", "4a", 0.849, 0.849, 0.849], ["Be", "12b", 0.033, 0.732, 0.125], ["F", "12b", 0.001, 0.099, 0.364], ["F", "12b", 0.022, 0.94, 0.794], ["F", "12b", 0.024, 0.804, 0.257], ["F", "12b", 0.101, 0.166, 0.75]]}}, "notes_on_the_results": {"notes": ["DFT reaches this structure both by itself and after a learned potential has taken the relaxation's first steps. No distortion of lower symmetry was looked for, except any that an order of spins or orbitals brings, so the crystal may be unstable against one.", "Through its 6 F, each Ca shares corners with 6 Be. Through its 4 F, Be shares corners with 4 Ca. That count leaves out Cs.", "The relaxed crystal is itself among the listed phases, one from the Materials Project, and the Materials Project or the COD lists a sample in its space group.", "No moments survive from a start with parallel spins.", "The band gap is direct, at Γ."]}, "run_times": {"relaxation_and_ground_state": ["The learned potential PET-MAD, first guess at the structure, which DFT may not use (76 atoms): 20 s on 4 vCPUs (AMD EPYC).", "r²SCAN single point, 3 runs (76 atoms): from 20 s (32 k-points) to 32 s (3×3×3 k-mesh, spin-polarised) on 16 vCPUs (AMD EPYC), summing to 82 s.", "r²SCAN relaxation, 2 runs (76 atoms, 5 steps): 24 s (2×2×2 k-mesh) and 35 s (3×3×3 k-mesh) on 16 vCPUs (AMD EPYC).", "r²SCAN single point with band energies, 2 runs (76 atoms, 3×3×3 k-mesh): 34 s (bands at 9 k-points) and 48 s (bands at 18 k-points) on 16 vCPUs (AMD EPYC).", "Together these used 61 vCPU-minutes."]}}